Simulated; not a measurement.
{"step": "IrCp(CO)2* → IrCp(CO)* + CO*", "covered_by": "O*, 14 in the cell, or 7.7 a nm²", "abbreviations": {"Cp": "cyclopentadienyl, C5H5"}, "face": "Ir(211)", "about": "Part of a network of reactions for the thermal atomic layer deposition of Ir on itself. The slab was cut from the crystal at rev-vdW-DF2's lattice (a = 3.859 Å), and is 8.5 Å thick, with its lowest 50% of atoms held. It has (111) terraces three atoms wide, between (100) steps. In rev-vdW-DF2's tests of this slab with Cl, CO and an adatom, a finer k-mesh than the energies' moved an energy of adsorption by up to 0.008 eV (0.4%), a wider cell (where the site was the same) by 0.009 eV (0.5%), and more held layers by 0.02 eV (1.2%), where the percentages are of those energies' mean size.", "method": "Plane-wave PAW DFT in our DFT code. rev-vdW-DF2 made the structures and vibrations, from starts that learned potentials proposed, and r²SCAN+rVV10, optB88-vdW and RPBE are single points on those structures. optB88-vdW is close kin to rev-vdW-DF2, so their agreement shows little. RPBE has no dispersion, so it binds large fragments too weakly, to the slab and to each other. A star marks what is adsorbed. Energies are electronic, with no zero-point energy unless they say so. PET-MAD ran with D3 dispersion. The slab is Ir120, with its lowest 60 atoms held, in a cell of 1.82 nm² by 25 Å, with a dipole correction. Its k-mesh is 2×2 shifted for structures and 2×2 shifted for energies, which are extrapolated from a Gaussian smearing of 0.2 eV. Each energy had a search for lower electronic states. rev-vdW-DF2's also tested for a magnet, and the other methods have spin only where it found one. In a bond or a structure the slab's atoms are marked (s) and the layer's (l), and z is from the slab's highest atom under the layer alone. Atoms count as bonded within 1.22 times the sum of their covalent radii plus 0.1 Å, and hollows of different stacking aren't told apart. Wavenumbers are with the slab held still, so by the reduced mass the stretch of a bond to one of its atoms is too low, by up to about half where that atom is much the lighter. The layer is held still too, so the stretch of a heavy atom's bond to one of its light atoms can be several times too low. The layer's copies are spectators, and whatever the equation names is added to them. Every structure has that same count, which stay whole on the slab but are arranged anew, and its energy is taken against the layer alone, as its own search arranged it, which needn't be the lowest way. What is added can squeeze the spectators into the rest of a small cell, which can cost more than on a wide face at this coverage. Only a metal atom that is added, bare or in a complex, may bond to spectators, and not if one of its ligands is their like. Any other bond to one counts as another species, and so as another step. Whether such a layer would form, or last at a process's temperature, isn't tested here. Each reactant and product is at its lowest found, in a cell of its own with the whole layer. But IrCp(CO)2* was sought by landing the free molecule, so a lower form may lie behind a barrier. A path may pass through such a form, and the values still count from the given one.", "the_layer_alone_in_rev-vdW-DF2": {"copies_by_their_bonds": {"O to 2 Ir": 10, "O to 3 Ir": 4}}, "search": "The learned potential PET-MAD began 18 scans and 40 guesses with the bonds half made, tried tops in 64 further arrangements of the spectators, and refined the lowest. DFT tried 3 of its lowest paths, and a lower one may exist. Moves between sites, of the spectators too, are taken to be faster than the step.", "known_errors": ["Against 15 barriers of small molecules on Ru, Rh, Ir and NiAl, derived from measurements (three are those of functionals that match molecular beams, one of them RPBE), the mean absolute error was 0.41 eV (46% of the mean size) in rev-vdW-DF2, 0.50 (55%) in r²SCAN+rVV10, 0.35 (39%) in optB88-vdW and 0.16 (18%) in RPBE. On average rev-vdW-DF2 put the 7 from the gas 0.56 eV (77%) too low, the 5 splittings on the surface 0.29 eV (31%) too low and the 3 recombinations 0.28 eV (22%) too high. In rev-vdW-DF2, 29 differences between them of over 0.2 eV (0.87 on average) were 58% off, and 86% had the right sign. So rev-vdW-DF2 missed our pass mark (0.2 eV and 25%, with differences under 50% off and 85% right in sign). RPBE met it. Trends between faces are barely tested. No measured case had a halogen, a precursor or a large ligand, or was on Mo or a silicide.", "In all 26 whole reactions that were checked against tabulated enthalpies (of metal halides, carbonyls and RuO₄), all four methods put the way from the gaseous precursor to the film too far uphill, by a mean 1.6 to 1.9 eV a molecule (47% to 57% of the mean size). Their spread doesn't show this error, and how it's shared among the steps is unknown.", "That check is of clean faces. Among spectators only two values were checked, water's binding among O on Ru and CO's barrier to burning among O on Rh (with 0.44 of a layer, against the measured 0.5), and the mean absolute error was 0.18 eV (20% of the mean size) in rev-vdW-DF2, 0.33 (37%) in r²SCAN+rVV10, 0.18 (21%) in optB88-vdW and 0.27 (30%) in RPBE. These are too few for a pass.", "A lower arrangement may exist. A fragment that is no step's reactant has seldom had such a start.", "Of 161 random states and tops on covered faces, a search twice as long from another seed found one lower by over 0.1 eV for 29 (18%), by 1.12 eV at most, and only a higher one for 25. It found one for 1 of the 2 that had none.", "In 14 random cases with no spin in the narrower cells, VASP's r²SCAN+rVV10 gave the saddles' heights over their two ends within 0.008 eV of this program's on average (1.0% of their mean size), and 0.04 eV at worst."], "outcome": "The top is a saddle that was converged on DFT's forces, with a negative curvature along its mode. DFT relaxations from its two sides gave the structures before and after it. Those could stop at 0.05 eV/Å, so either may be a shelf and no true minimum.", "top_above_the_reactants_eV": {"covered": {"rev-vdW-DF2": 0.03, "r²SCAN+rVV10": 0.02, "optB88-vdW": 0.11, "RPBE": 0.19, "range": "0.17 eV, of values near zero (0.09 eV without RPBE)"}, "clean": {"rev-vdW-DF2": 0.07, "r²SCAN+rVV10": 0.06, "optB88-vdW": 0.05, "RPBE": 0.02}}, "top_above_the_free_molecule_eV": {"covered": {"rev-vdW-DF2": -2.09, "r²SCAN+rVV10": -2.84, "optB88-vdW": -1.94, "RPBE": 0.97, "range": "3.81 eV, 194% of their mean size (0.90 eV without RPBE)", "signs": "differ, but only by RPBE's"}, "clean": {"rev-vdW-DF2": -4.83, "r²SCAN+rVV10": -5.45, "optB88-vdW": -4.67, "RPBE": -2.61}}, "rise_of_the_top_from_the_clean_face_eV": {"rev-vdW-DF2": 2.73, "r²SCAN+rVV10": 2.61, "optB88-vdW": 2.72, "RPBE": 3.58, "range": "0.97 eV, 33% of their mean size (0.12 eV without RPBE)", "signs": "agree"}, "entrance": "PET-MAD pressed the molecule through the layer onto the slab and lifted it off in several ways, and DFT relaxed only the highest point of the lowest one or two, with the height of its centre held and springs that keep its bonds from stretching far, which can raise it. A point whose layer then moved by over 0.8 Å is passed over, so the easiest way in may be lower. It lay 2.9 Å from the slab, and at -0.88 eV against the free molecule in rev-vdW-DF2. So no clear barrier over the gas was seen, but the potential may hide one further in. The layer moved by up to 0.5 Å in that relaxation, so a point further in may lie higher.", "rates": {"about": "By transition-state theory, at kT/h over the highest in free energy of the top and the two sides, with no tunnelling, diffusion or count of equivalent paths. Where two fragments meet, a constant is per site, and is to be multiplied by both coverages. The adsorbate's atoms vibrate harmonically on a rigid slab, with imaginary modes and those under 50 cm⁻¹ raised to that, which understates the entropy of what is loosely bound. They leave out the layer's own vibrations and the entropy of its arrangements. The products apart have no energy here, so no rise to them is counted.", "°C": [200, 300, 400], "forward": {"rev-vdW-DF2_zero_point_change_to_the_top_eV": -0.01, "rev-vdW-DF2_prefactor_over_the_top_at_300_°C_per_s": "8.4e+11", "log10_rate_constant_per_s": {"rev-vdW-DF2": [11.8, 11.8, 11.8], "r²SCAN+rVV10": [11.9, 11.9, 11.9], "optB88-vdW": [10.9, 11.1, 11.2], "RPBE": [10.1, 10.4, 10.6], "range": [1.8, 1.5, 1.3], "range_without_RPBE": [1.0, 0.8, 0.7]}}, "from_the_gas": {"about": "Of an ideal gas that is trapped at every collision, and then either leaves or takes this step, on 15 sites a nm². It assumes a free way to where the path begins, which may be a ready hole in the layer, so the real chance may be orders of magnitude lower.", "collisions_per_site_and_s_at_10_Pa": [4600.0, 4100.0, 3800.0], "log10_chance_per_collision_if_the_way_in_is_free": {"rev-vdW-DF2": [0.0, 0.0, 0.0], "r²SCAN+rVV10": [0.0, 0.0, 0.0], "optB88-vdW": [0.0, 0.0, 0.0], "RPBE": [-17.3, -15.4, -14.0], "range": [17.3, 15.4, 14.0], "range_without_RPBE": [0.0, 0.0, 0.0]}}}, "in_rev-vdW-DF2": {"apart": {"IrCp(CO)2*": "Ir to 5 Ir; C to 1 Ir (×3)"}, "along_the_path": {"before": {"eV_against_the_top_on_the_structures_mesh": -0.03, "parting_Ir1–C12_Å": 2.1, "bonded": "Ir to 5 Ir; C to 1 Ir (×5)"}, "top": {"eV_against_the_top_on_the_structures_mesh": 0.0, "parting_Ir1–C12_Å": 2.33, "bonded": "Ir to 5 Ir; C to 1 Ir (×5)"}, "after": {"eV_against_the_top_on_the_structures_mesh": -0.17, "parting_Ir1–C12_Å": 3.12, "bonded": "Ir to 5 Ir; C to 1 Ir (×5)"}}, "at_the_top": {"bonds_to_the_slab_Å": {"Ir1–Ir(s)": [2.62, 2.7, 2.75, 2.81, 2.9], "C2–Ir(s)": [2.21], "C4–Ir(s)": [2.22], "C6–Ir(s)": [2.18], "C8–Ir(s)": [2.14], "C12–Ir(s)": [1.93]}, "own_bonds_Å": {"C2–C4": 1.44, "C4–C6": 1.48, "C6–C8": 1.51, "Ir1–C10": 2.19, "C2–C10": 1.52, "C8–C10": 1.52, "Ir1–C12": 2.33, "C12–O13": 1.17, "Ir1–C14": 1.86, "C14–O15": 1.16}, "bader_charge_e": 0.0, "bader_charges_e": {"Ir1": 0.34, "C2": -0.07, "C4": -0.09, "C6": -0.08, "C8": -0.1, "C10": -0.08, "C12": 0.86, "O13": -1.06, "C14": 0.98, "O15": -1.08}, "work_function_eV": {"the_layer_alone": 6.82, "with_it": 6.09}, "wavenumbers_cm-1": "172i 55 65 79 84 113 128 146 235 245 259 331 405 409 425 431 454 506 514 598 626 735 744 852 875 891 926 947 968 990 1007 1035 1045 1172 1221 1223 1305 1321 1880 2002 2884 3015 3027 3073 3095", "to_the_nearest_spectators_Å": ["C6–O(l) 2.74", "C4–O(l) 2.99", "H9–O(l) 3.11"], "structure_Å": "Ir1 0.00 0.00 0.78; C2 2.63 1.45 1.93; H3 3.08 0.59 2.41; C4 3.20 2.77 2.05; H5 4.11 3.01 2.59; C6 2.17 3.78 1.72; H7 2.02 4.63 2.39; C8 0.96 2.99 1.26; H9 -0.01 3.46 1.43; C10 1.13 1.58 1.80; H11 0.69 1.52 2.82; C12 -1.87 0.97 1.79; O13 -1.93 1.31 2.91; C14 0.55 -1.12 2.16; O15 0.93 -1.82 2.99; Ir(s) -0.46 1.15 -1.62; Ir(s) 0.09 -1.52 -1.57; Ir(s) 2.00 0.20 -0.89; Ir(s) -2.53 0.74 -0.02; Ir(s) -2.01 -1.91 -0.04; Ir(s) 3.71 1.94 0.06; Ir(s) 3.18 4.67 0.00; Ir(s) 1.38 2.94 -0.85; O(l) 3.58 6.08 1.27; O(l) 5.60 2.39 0.30; O(l) -2.83 4.76 1.15"}}, "notes": ["In RPBE the reactant lies above the free molecule at this structure, so barriers and rates from that state mean little there."], "doubts": ["Some of these results are doubtful; see the notes after them."], "notes_on_the_results": {"doubts": ["In rev-vdW-DF2 1 of 5 starts of IrCp(CO)2* didn't stay as they were. The lowest of those bonded to a spectator, or changed or pushed off one, 0.50 eV above the given state.", "IrCp(CO)2* on the clean face has a ring that lies on the slab, and holds its Ir by only one carbon, so it's well on the way to splitting.", "IrCp(CO)2* on the clean face has a pose 0.35 eV lower in rev-vdW-DF2 that counts as broken, though its Ir–C distance is only 2.79 Å, so its energy depends on where a bond is taken to end.", "In rev-vdW-DF2 3 of 5 starts of IrCp(CO)2* on the clean face didn't stay as they were. The lowest of those became Ir(CO)2* + (Cp)*, 0.52 eV below the given state, which may be short-lived.", "On PET-MAD 21 of 112 starts of IrCp(CO)2* on the clean face broke up, so it may split as it lands. Its state is only the lowest that stayed whole."]}, "run_times": ["a search for a fragment's layers with the learned potential PET-MAD (158 atoms): 4,424 s on 16 vCPUs (AMD EPYC).", "anneals by molecular dynamics, and relaxations with a learned potential, and not DFT (134 atoms): 85 s on one shared H100.", "relaxations with a learned potential, and not DFT (134 atoms): 1 s on one shared H100.", "rev-vdW-DF2 relaxation of a slab in our DFT code, 4 runs (134 atoms): 183 to 268 s each on 16 vCPUs (AMD EPYC, Intel Xeon).", "rev-vdW-DF2 single point on a slab in our DFT code, with a search for lower electronic states, 3 runs (134 to 149 atoms): 117 to 1,524 s each on 16 vCPUs (AMD EPYC, Intel Xeon).", "a search for a fragment's poses with the learned potential PET-MAD (135 atoms): 1,987 s on 16 vCPUs (AMD EPYC).", "a search for a step's saddles with the learned potential PET-MAD, 2 runs (135 to 149 atoms): 1,648 to 3,437 s each on 16 vCPUs (Intel Xeon).", "a search for a fragment's poses among spectators with the learned potential PET-MAD (149 atoms): 1,785 s on 16 vCPUs (AMD EPYC).", "rev-vdW-DF2 search for a saddle and its ends in our DFT code, with the learned potential PET-MAD choosing the steps (149 atoms): 2,776 s on 16 vCPUs (AMD EPYC).", "r²SCAN+rVV10 single point on a slab in our DFT code, with a search for lower electronic states, 2 runs (134 to 149 atoms): 521 to 1,044 s each on 16 vCPUs (Intel Xeon).", "optB88-vdW single point on a slab in our DFT code, with a search for lower electronic states, 2 runs (134 to 149 atoms): 153 to 304 s each on 16 vCPUs (Intel Xeon).", "RPBE single point on a slab in our DFT code, with a search for lower electronic states, 2 runs (134 to 149 atoms): 126 to 170 s each on 16 vCPUs (Intel Xeon).", "rev-vdW-DF2 force constants of an adsorbate by finite differences in our DFT code, 3 runs (149 atoms): 1,883 to 3,515 s each on 16 vCPUs (Intel Xeon)."]}